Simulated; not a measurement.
{"formula": "Ag5Au", "space_group": "Cmmm", "property": "electric field gradients and quadrupole couplings", "method": {"name": "r²SCAN", "program": "dft", "known_error": "In our tests on 74 crystals, 83 quadrupole couplings of various elements lay typically 10% from the measured ones, and within 25% four times in five, though small ones can be far off."}, "notes": ["Spin–orbit coupling is left out, which can move the gradients at and beside Au. In our tests it moved some heavy elements' by next to nothing, and Bi's in Bi₂Se₃ by over half."], "caution": "Some of these results are doubtful; see the notes after them.", "values": {"sites": null}, "structure": {"cell": {"a": 4.117, "b": 12.348, "c": 4.087}, "sites": [["Ag", "2a", 0, 0, 0], ["Ag", "4i", 0, 0.3333, 0], ["Ag", "4j", 0, 0.167, 0.5], ["Au", "2c", 0.5, 0, 0.5]], "relaxed_in": "r²SCAN", "starting_structure": "a calculated one from the Alexandria database"}, "ground_state": {"method": "r²SCAN", "program": "dft", "energy_above_hull_meV_per_atom": 3, "magnetic_order": "none"}, "notes_on_the_results": {"notes": ["The gradients are for atoms at rest. Vzz is the tensor's principal value of largest size, in 10²¹ V/m², and η its asymmetry. C_Q is the size of eQVzz/h, for ¹⁹⁷Au, which has spin 3/2 and Q = +547 mb (Stone, IAEA, INDC(NDS)-0833, 2021). A site's number counts its element's sites in the structure's order. None is given as a value, since a gradient at Au didn't settle.", "The gradient at Au didn't settle, since its Vzz of about −0.44 changes by 0.38 on a coarser mesh of k-points.", "Vzz at other sites: Ag1 +2.27, Ag2 +1.25, Ag3 +1.11.", "At another element's site that isn't called unsure, a coarser mesh of k-points may change the gradient by up to a quarter, or by 0.04 × 10²¹ V/m² where it is small."]}, "run_times": {"this_property": ["r²SCAN single point with electric field gradients, 2 runs (6 atoms, 800 eV cutoff): 16 s (1,920 k-points) and 36 s (3,900 k-points) on 16 vCPUs (AMD EPYC)."]}}